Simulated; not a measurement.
{"formula": "ZnPtF6", "space_group": "R-3", "property": "point defect", "of": {"defect": "S on F's site"}, "method": {"name": "HSE06 supercell at one k-point, with the atoms held where r²SCAN left them after a search in PBEsol, and corrected for its size", "program": "VASP 6.6.1, with our DFT code for the band gap and the permittivities, and pydefect 0.10.1 for the correction", "known_error": "Only two deep acceptors' levels were checked, which were 0.06 and 0.13 eV deeper than measured."}, "notes": ["Charges from +3 to −1 were calculated, in a supercell of 64 atoms whose images lie 9.9 Å apart. There, at one k-point, VASP relaxed 14 defect structures with PBEsol, and then, with r²SCAN, the best at each charge that the defect held. A relaxation stops, often at its first step in the second functional, once it is predicted to gain under 4 meV more in the first or 8 meV in the second, and that gain is counted. One that runs out of steps may have up to 50 meV left. The size correction (after Kumagai and Oba) uses a static permittivity of 5.3 to 6.1 by axis.", "Each charge's spin was chosen in PBEsol, at a k-point that splits degenerate levels, so a higher one may be the true one. Only the nearest neighbours are listed, so longer bonds may be left out.", "The remaining notes are on the crystal's structure and ground state.", "In our tests on compounds of Rh, Ir, Pd, Pt or Au with oxygen or a halogen, the gap in r²SCAN was typically 30 to 50% narrower than HSE06's, which may itself be too wide.", "With spin–orbit coupling a gap in r²SCAN is usually too narrow, so it needn't be nearer the real one than the gap without."], "caution": "Some of these results are doubtful; see the notes after them.", "values": {"host_band_gap_eV": 4.36, "stable_charges": [2, 1, 0, -1], "transition_levels": [{"charges": "+2/+1", "above_valence_band_eV": 0.08, "below_conduction_band_eV": 4.28}, {"charges": "+1/0", "above_valence_band_eV": 1.37, "below_conduction_band_eV": 2.99}, {"charges": "0/-1", "above_valence_band_eV": 3.66, "below_conduction_band_eV": 0.7}]}, "structure": {"cell": {"a": 4.971, "c": 13.79}, "sites": [["Zn", "3a", 0, 0, 0], ["Pt", "3b", 0, 0, 0.5], ["F", "18f", 0.0084, 0.3556, 0.2488]], "relaxed_in": "r²SCAN", "starting_structure": "a measured one from the Crystallography Open Database"}, "ground_state": {"method": "r²SCAN", "program": "our DFT code", "energy_above_hull_meV_per_atom": 0, "magnetic_order": "none"}, "notes_on_the_results": {"notes": ["VASP then ran HSE06 on four of the defect's structures and on the perfect cell, with the atoms held. Those are the states that were stable in r²SCAN or might become so, and the hybrid hasn't tested any other charge. The valence-band top is the perfect cell's highest level, moved by r²SCAN's step from its k-point to the true top, and the gap of 4.4 eV is HSE06's by our DFT code. These values leave out spin–orbit coupling, which narrows the ground state's gap by 0.11 eV.", "As the Fermi level rises through the gap, the defect's charge goes from +2 to +1, then 0, then −1. (+2/+1) lies 0.08 eV above the valence-band top and 4.28 eV below the conduction-band bottom. (+1/0) lies 1.37 eV above the valence-band top and 2.99 eV below the conduction-band bottom. (0/−1) lies 3.66 eV above the valence-band top and 0.70 eV below the conduction-band bottom.", "Counting from the valence-band top, the study from r²SCAN's energies, in the same gap, has (+2/+1) at 0.17 eV; (+1/0) at 1.55 eV; (0/−1) at 3.48 eV.", "At a charge of −1, it has 1 Zn at 2.21 Å and 1 Pt at 2.22 Å, where F had 1 Pt at 1.95 Å and 1 Zn at 2.02 Å, and lies 0.4 Å off the site. At a charge of 0, with one unpaired electron and 82% of the atoms' spin on one S, it has 1 Pt at 2.20 Å and 1 Zn at 2.28 Å, where F had 1 Pt at 1.95 Å and 1 Zn at 2.02 Å, and lies 0.4 Å off the site. At a charge of +1, with two unpaired electrons and 69% of the atoms' spin on one S, it has 1 Pt at 2.14 Å and 1 Zn at 2.47 Å, where F had 1 Pt at 1.95 Å and 1 Zn at 2.02 Å, and lies 0.4 Å off the site. At a charge of +2, with one unpaired electron and 56% of the atoms' spin on one S, it has 1 F at 1.85 Å and 1 Pt at 2.15 Å, where F had 1 Pt at 1.95 Å and 1 Zn at 2.02 Å, and lies 0.5 Å off the site, and one F atom has moved 0.8 Å towards the defect's site.", "At a charge of +2, HSE06 leaves a force of 1.2 eV/Å, net of any in the perfect cell, on an atom, so that state might gain up to some tenths of an eV by relaxing.", "So near the valence-band top, and at so high a charge, (+2/+1) may not lie in the gap at all, given the error of the correction for the cell's size.", "The level (+2/+1) lies so near the valence-band top that the charge +2 may not be stable. In the study in r²SCAN, the last hole at a charge of +2 is bound hardly more deeply, if at all, than one that traps itself in the perfect crystal, which gains 0.64 eV with its self-interaction avoided. So it may belong or pass to the host, and that charge may not be stable. In the study in r²SCAN, the last electron at a charge of −1 is bound hardly more deeply, if at all, than one that traps itself in the perfect crystal, which gains 1.02 eV with its self-interaction avoided. So it may belong or pass to the host, and that charge may not be stable. In such a compound of Pt, HSE06's gap may be too wide as well as too narrow, and the levels' depths err with it."]}, "run_times": {"this_property": ["Our DFT code, r²SCAN single point (8 atoms, 98 k-points): 3 s on 4 vCPUs (Intel Xeon).", "Our DFT code, HSE06 single point with band energies (8 atoms, 98 k-points, bands at 1 k-point): 16 s on 16 vCPUs (Intel Xeon).", "Our DFT code, r²SCAN single point with band energies (8 atoms, 6×6×6 k-mesh, bands at 4 k-points): 5 s on 4 vCPUs (Intel Xeon).", "Our DFT code, r²SCAN DFPT Γ-point phonons, permittivity and Born charges with their ground state (8 atoms, 196 k-points): 1.9 min on 16 vCPUs (Intel Xeon).", "pydefect, finite-size charge corrections, 18 runs: 2 s each on 4 vCPUs (AMD EPYC), summing to 36 s.", "Its runs, timed or not, include those on the perfect crystal, and the semilocal search for the defect's structures."]}}